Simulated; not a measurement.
{"film": "amorphous In–Ga oxide (In:Ga = 3:1)", "defect": "one added H", "series": "Added H atoms in amorphous In–Ga oxide (In:Ga = 3:1), from site to site", "method": "Plane-wave PAW DFT in our DFT code, at the one k-point (¼, ¼, ¼) and at the film's own fixed lattice. r²SCAN found the structures, with the middle of a smooth cutoff at 330 eV in the searches and then at 540 eV. HSE06, DD-PBE0 and HISS are single points at those structures, at 510 eV. DD-PBE0 has 1/ε∞ = 0.255 of exact exchange, by the film's calculated ε∞, and HISS is a double range-separated hybrid. An even number of electrons was relaxed without spin, and then tested for a lower magnetic state in r²SCAN, but in the hybrids only at saddles with a narrow gap. \"HSE06, relaxed\" is no single point, but has each structure converged again in HSE06. At each charge DFT relaxed starting structures about the site, and for a full shell that stayed there a learned potential proposed more. The lowest form at the site was taken, which needn't be the lowest in the cell. Where hops were searched, it then settled, step by step, into any lower minimum that it reaches with its electrons kept, either over less than 0.2 eV or, if that minimum is no hop away, by a way no higher than its lowest hop. Values are for the settled form unless they say otherwise. H was searched throughout one sphere, of radius 3.5 Å about an O, so its forms lie at different places. At +1 it's a hydroxyl. At −1 it was searched as H⁻ on metal, and separately as a hydroxyl beside two electrons that metals trap within 4.2 Å of the H, and a level takes the lower of those in each method unless it says otherwise. That second search mostly began by drawing two metals together as the O between them made way. It had no learned potential, hops or settling, so how fast its form arises is unknown, and charge 0 wasn't started from it. A hop moves an O or H by over 1.5 Å to another site, or changes what an H is bonded to. It keeps any trapped electrons at every minimum and saddle on its way, and in r²SCAN has a barrier back of at least 0.15 eV. Its barrier is r²SCAN's highest saddle over the start, with no zero-point energy or correction for images. Where it has several, those within 0.1 eV of that one were tested too, and some lower ones, as where its prefactor is large. Its rate adds the waiting time over any of them that lengthens the wait by a quarter or more in some method. An untested one may still be the slowest. A rate is along that one way, and counts no time in any minimum but the start. A hop's end may fall further. A single hop may be undone, so these aren't the activation energies of diffusion. Climbing-image nudged elastic bands (NEBs) ran towards the likeliest neighbouring minima. A saddle was sought at each hump, and any that converged was relaxed down both sides, until saddles, or NEBs with no hump, joined the two ends, or a few rounds had run. The lowest hops found are given, with each sort of end in turn. Rates are from harmonic transition-state theory with quantum modes and no thermal expansion, times Skodje and Truhlar's tunnelling factor for a parabolic barrier. A prefactor is one saddle's rate divided by exp(−barrier/kT), so it includes the zero-point energy, which the barrier leaves out. Every method's rate has r²SCAN's prefactor, in which any other mode within 15 cm⁻¹ of zero counts as 15. The modes are the whole cell's, at the lower cutoff. Structures and charges are r²SCAN's. In, Ga and Zn count as bonded to O within 2.65, 2.35 and 2.5 Å, and to H within 2.45, 2.2 and 2.25. A bond to O is broken or made if it passes that by 0.15 Å on both sides. Coordinates are in Å from the O, the vacant site, the H or the middle of two H.", "film's_making": "The film is modelled by 8 cubic, periodic and stoichiometric cells of 180 atoms, with no surface and no hydrogen of their own. A learned potential cooled each from a melt, at 10 K/ps from 1,900 to 700 K, at no pressure. r²SCAN relaxed the cells to zero pressure, though a cube keeps a shear stress of about 1 GPa, and aged them: it put a vacancy (neutral, and +2) or a proton at each O, or a hydride beside each metal atom, relaxed, undid that and relaxed again, and kept any form that was over 0.04 eV lower with no O–O or metal–metal bond. A wider search can still find lower ones. A sputtered or ALD film isn't made so, and its structure may differ.", "known_errors": "At 34 sites r²SCAN's search was repeated with twice the effort and another seed. Of their 50 lowest barriers, 37 stayed within 0.05 eV. The rest moved by a median of 24%, and three several-fold, mostly as the defect began in another form. At the full cutoff and with opposite finite differences, 12 hops' r²SCAN prefactors moved by 0.08 of a decade (root mean square; 20%), but the harmonic approximation itself wasn't tested. Converged again in cells eight times as large, in r²SCAN at the lower cutoff, 61 barriers moved by 0.10 eV (root mean square; 12% of their mean), and most where the defect rearranges the film widely. Nine more had saddles whose filled level lay over r²SCAN's conduction edge or within 0.3 eV of it, and at least four of those ionised. Even with their electrons kept at the defect, the nine fell by 25% on average (17% in HSE06 at those structures), and two by over 75%. At the same structures, 31 r²SCAN barriers differed in VASP by 0.05 eV (root mean square; 6%). Against the RPA at the same structures, 36 barriers of defects with H were on average 12% lower in r²SCAN, and 7 to 8% in HSE06 and DD-PBE0, while HISS's scattered by 12%. For 24 of bare vacancies, the root mean square difference was 5% in HSE06 and DD-PBE0, 10% in r²SCAN and 14% in HISS. ", "lab_check": "We found no measurement of single hops in a film, or of H⁻'s, so only H⁺'s long-range diffusion was tested. For H⁺ in crystalline In₂O₃, HSE06's diffusivity at 450 °C was 6 times the measured one, within our bar of 30 times, but its activation energy was 44% (0.21 eV) too high, which misses our bar of 25%. In amorphous InGaZnO₄, HSE06's diffusivity (a geometric mean of eight cells) was off from four measured ones by a factor of 12 (from the logarithms' root mean square), within the bar of 30, being about 12 times too low at 100 °C and 19 times too high at 400. Its activation energy was 54% (0.44 eV) over the slope through those four, which misses the bar of 25%, and the other methods' were 46 to 68% over. The search was widened after the first comparison, in which HSE06 had a factor of 14 and 61%. The four are from one study, by way of a later paper's figure, of films rich in H whose ratio we took to be 1:1:1, and don't lie on one line: deuterium's slope up to 200 °C is 0.89 eV, and H's from 300 °C is 1.29. In crystalline ZnO, where we set no bar as measured slopes disagree, HSE06's diffusivity at 300 °C was about 85 times two measured ones, which traps may lower. Models of films' anneals and transistors' drift that were built on like calculations have missed their tests against measurements.", "cell": {"atoms": "In54 Ga18 O108", "side_Å": 13.35, "film's_density_g/cm³": 6.51}, "site": "cell 3, site 130, an O that was chosen at random, apart from its cell's others", "charges": [{"charge": "+1", "start": {"hydrogen_is": "a hydroxyl", "hydrogen": [{"nearest_O_Å": 0.98, "next_O_Å": 2.12, "between_those_O_Å": 3.07, "nearest_O's_metals": "Ga at 1.93 Å (4 O), In at 2.23 Å (6 O)", "Bader_charge_e": 0.62}]}, "search": "15 relaxations at neighbouring places, 38 NEBs and 52 saddles", "hops": [{"hop": "the proton moves to another O", "saddles_on_the_way": 1, "H_moves_Å": [1.1], "film's_change": {"furthest_move": "O by 0.26 Å"}, "saddle": {"its_unstable_mode_moves_most": "H", "hydrogen": [{"nearest_O_Å": 1.218, "next_O_Å": 1.31, "between_those_O_Å": 2.52, "nearest_O's_metals": "Ga at 1.87 Å (4 O), In at 2.27 Å (5 O), In at 2.45 Å (6 O)", "Bader_charge_e": 0.62}], "atoms_within_3.5_Å_of_the_moving_H_xyz": "H 0.00 0.00 0.00; O -0.82 -0.83 -0.37; O 0.81 0.87 0.54; Ga -0.16 -2.44 0.30; Ga 2.70 0.84 0.43; In -0.01 1.51 2.45; O 1.10 -0.76 -2.56; O -2.02 1.16 1.71; In -2.77 -0.64 0.79; O 1.65 -2.48 0.11; In -0.89 -1.44 -2.73; O -0.88 -2.38 2.06; Ga 0.81 1.01 -3.01; O 1.60 2.24 -1.87; O -1.07 0.70 -3.21", "imaginary_wavenumber_cm⁻¹": 1126}, "end": {"hydrogen_is": "a hydroxyl", "hydrogen": [{"nearest_O_Å": 0.984, "next_O_Å": 2.2, "between_those_O_Å": 3.16, "nearest_O's_metals": "Ga at 1.89 Å (4 O), In at 2.35 Å (5 O), In at 2.38 Å (6 O)", "Bader_charge_e": 0.62}]}, "end_over_the_start_eV": {"r²SCAN": 0.16, "HSE06": 0.18, "DD-PBE0": 0.18, "HISS": 0.22, "HSE06, relaxed": 0.17}, "barrier_eV": {"r²SCAN": 0.47, "HSE06": 0.54, "DD-PBE0": 0.55, "HISS": 0.7, "HSE06, relaxed": 0.53}, "barrier's_range_across_methods": {"eV": 0.24, "percent_of_their_mean": 42}, "zero-point_change_eV": -0.15, "rates": {"100 °C": {"prefactor_THz": 1600.0, "log10_of_the_rate_per_second": {"r²SCAN": 8.9, "HSE06": 7.9, "DD-PBE0": 7.8, "HISS": 5.7, "HSE06, relaxed": 8.0}, "range_in_decades": 3.2, "H's_rate_over_D's": 5.7}, "250 °C": {"prefactor_THz": 330.0, "log10_of_the_rate_per_second": {"r²SCAN": 10.0, "HSE06": 9.3, "DD-PBE0": 9.2, "HISS": 7.8, "HSE06, relaxed": 9.4}, "range_in_decades": 2.3, "H's_rate_over_D's": 3.4}, "400 °C": {"prefactor_THz": 150.0, "log10_of_the_rate_per_second": {"r²SCAN": 10.7, "HSE06": 10.2, "DD-PBE0": 10.1, "HISS": 8.9, "HSE06, relaxed": 10.2}, "range_in_decades": 1.8, "H's_rate_over_D's": 2.6}}}, {"hop": "the proton moves to another O", "saddles_on_the_way": 2, "at_the_highest": "a rearrangement on the way", "H_moves_Å": [4.03], "film's_change": {"furthest_move": "In by 1.59 Å", "move_over_0.5_Å": "3 In and 5 O", "bonds_broken": "5 In–O and 1 Ga–O", "bonds_made": "8 In–O and 1 Ga–O"}, "saddle": {"its_unstable_mode_moves_most": "In", "hydrogen": [{"nearest_O_Å": 0.979, "next_O_Å": 2.0, "between_those_O_Å": 2.92, "nearest_O's_metals": "Ga at 1.90 Å (4 O), In at 2.13 Å (6 O)", "Bader_charge_e": 0.59}], "atoms_within_3.5_Å_of_the_moving_H_xyz": "H 0.00 0.00 0.00; O -0.92 0.31 -0.09; O 1.96 -0.04 -0.40; Ga -1.68 -0.93 -1.31; In 1.33 1.33 -1.81; Ga 0.37 -0.93 2.41; O -0.58 -0.11 -2.59; In -1.67 1.49 1.53; Ga 2.29 1.10 1.05; O 1.17 0.74 2.43; O 1.21 -2.19 1.36; O -1.41 -0.45 2.49; O -1.42 -2.67 -0.78; O 1.75 2.61 0.03; O 1.16 -2.76 -1.80", "imaginary_wavenumber_cm⁻¹": 54}, "end": {"hydrogen_is": "a hydroxyl", "hydrogen": [{"nearest_O_Å": 0.984, "next_O_Å": 1.83, "between_those_O_Å": 2.81, "nearest_O's_metals": "Ga at 1.85 Å (4 O), In at 2.14 Å (6 O)", "Bader_charge_e": 0.62}]}, "end_over_the_start_eV": {"r²SCAN": 0.17, "HSE06": 0.21, "DD-PBE0": 0.21, "HISS": 0.28, "HSE06, relaxed": 0.2}, "barrier_eV": {"r²SCAN": 0.94, "HSE06": 0.97, "DD-PBE0": 0.98, "HISS": 1.05, "HSE06, relaxed": 0.97}, "barrier's_range_across_methods": {"eV": 0.11, "percent_of_their_mean": 11}, "zero-point_change_eV": -0.01, "rates": {"100 °C": {"prefactor_THz": 4.4, "log10_of_the_rate_per_second": {"r²SCAN": 0.0, "HSE06": -0.5, "DD-PBE0": -0.5, "HISS": -1.5, "HSE06, relaxed": -0.5}, "range_in_decades": 1.5, "H's_rate_over_D's": 1.0}, "250 °C": {"prefactor_THz": 4.5, "log10_of_the_rate_per_second": {"r²SCAN": 3.6, "HSE06": 3.3, "DD-PBE0": 3.3, "HISS": 2.6, "HSE06, relaxed": 3.3}, "range_in_decades": 1.1, "H's_rate_over_D's": 1.0}, "400 °C": {"prefactor_THz": 4.6, "log10_of_the_rate_per_second": {"r²SCAN": 5.6, "HSE06": 5.4, "DD-PBE0": 5.4, "HISS": 4.8, "HSE06, relaxed": 5.4}, "range_in_decades": 0.8, "H's_rate_over_D's": 1.0}}}, {"hop": "the proton moves to another O", "saddles_on_the_way": 1, "H_moves_Å": [1.48], "film's_change": {"furthest_move": "O by 0.61 Å", "move_over_0.5_Å": "1 O"}, "saddle": {"its_unstable_mode_moves_most": "H", "hydrogen": [{"nearest_O_Å": 1.251, "next_O_Å": 1.27, "between_those_O_Å": 2.41, "nearest_O's_metals": "Ga at 1.92 Å (4 O), In at 2.19 Å (6 O), In at 2.35 Å (6 O)", "Bader_charge_e": 0.61}], "atoms_within_3.5_Å_of_the_moving_H_xyz": "H 0.00 0.00 0.00; O 1.20 0.37 0.02; O -1.13 0.03 0.59; In 0.39 0.69 2.03; O -0.78 -2.11 -1.20; O -0.08 2.65 0.87; In -1.93 2.02 0.12; In 1.13 2.49 -0.98; In -2.43 -1.67 0.10; O -1.27 2.08 -1.85; Ga 3.07 -0.02 -0.12; O 1.94 1.28 -2.44; Ga 0.11 -3.43 -0.35", "imaginary_wavenumber_cm⁻¹": 1361}, "end": {"hydrogen_is": "a hydroxyl", "hydrogen": [{"nearest_O_Å": 0.985, "next_O_Å": 2.11, "between_those_O_Å": 2.76, "nearest_O's_metals": "In at 2.25 Å (5 O), In at 2.26 Å (6 O), In at 2.27 Å (5 O)", "Bader_charge_e": 0.61}]}, "end_over_the_start_eV": {"r²SCAN": 0.58, "HSE06": 0.57, "DD-PBE0": 0.57, "HISS": 0.6, "HSE06, relaxed": 0.57}, "barrier_eV": {"r²SCAN": 1.1, "HSE06": 1.13, "DD-PBE0": 1.14, "HISS": 1.24, "HSE06, relaxed": 1.13}, "barrier's_range_across_methods": {"eV": 0.14, "percent_of_their_mean": 12}, "zero-point_change_eV": -0.12, "rates": {"100 °C": {"prefactor_THz": 890.0, "log10_of_the_rate_per_second": {"r²SCAN": 0.1, "HSE06": -0.4, "DD-PBE0": -0.5, "HISS": -1.8, "HSE06, relaxed": -0.3}, "range_in_decades": 1.9, "H's_rate_over_D's": 8.7}, "250 °C": {"prefactor_THz": 140.0, "log10_of_the_rate_per_second": {"r²SCAN": 3.6, "HSE06": 3.2, "DD-PBE0": 3.1, "HISS": 2.2, "HSE06, relaxed": 3.3}, "range_in_decades": 1.4, "H's_rate_over_D's": 3.8}, "400 °C": {"prefactor_THz": 62.0, "log10_of_the_rate_per_second": {"r²SCAN": 5.6, "HSE06": 5.3, "DD-PBE0": 5.2, "HISS": 4.5, "HSE06, relaxed": 5.3}, "range_in_decades": 1.1, "H's_rate_over_D's": 2.7}}}]}, {"charge": "−1", "start": {"hydrogen_is": "H on metal", "hydrogen": [{"nearest_O_Å": 2.335, "its_metals": "In at 1.84 Å (6 O), In at 2.00 Å (5 O)", "Bader_charge_e": -0.44}]}, "search": "22 relaxations at neighbouring places, 11 NEBs and 14 saddles, after pooling with another search in this cell", "ionising": "It can give electrons to the conduction band, as it becomes a hydroxyl. In r²SCAN the lowest such way found has its top 1.04 eV over the start. That is only an upper bound, and has no rate, since the band lies well over its true edge at this k-point. That way is lower than any hop that was found at this charge, so in r²SCAN it would probably ionise first.", "hops": [{"hop": "H moves among the metals", "saddles_on_the_way": 2, "H_moves_Å": [3.02], "film's_change": {"furthest_move": "O by 1.67 Å", "move_over_0.5_Å": "2 O, 1 In and 1 Ga", "bonds_broken": "3 In–O", "bonds_made": "3 In–O"}, "saddle": {"its_unstable_mode_moves_most": "H", "hydrogen": [{"nearest_O_Å": 2.209, "its_metals": "In at 1.91 Å (4 O), In at 2.38 Å (6 O)", "Bader_charge_e": -0.42}], "atoms_within_3.5_Å_of_the_moving_H_xyz": "H 0.00 0.00 0.00; In -0.36 1.35 1.31; O 2.09 0.34 -0.64; In 1.43 -1.85 -0.46; O -1.11 -0.44 2.12; O -1.51 2.10 -0.37; O -0.67 -2.44 -0.95; In -0.07 1.90 -2.00; O 1.31 0.60 2.42; In -1.56 -2.17 0.91; O -1.00 0.20 -2.75; O -2.92 -0.68 -0.19; O 0.58 -2.52 1.70; Ga 0.39 -1.15 3.03; In 3.11 0.63 1.09; In -2.29 -1.26 -2.14", "imaginary_wavenumber_cm⁻¹": 166}, "end": {"hydrogen_is": "H on metal", "hydrogen": [{"nearest_O_Å": 2.473, "its_metals": "In at 1.80 Å (5 O), In at 1.92 Å (5 O)", "Bader_charge_e": -0.43}]}, "end_over_the_start_eV": {"r²SCAN": 0.04, "HSE06": 0.12, "DD-PBE0": 0.12, "HISS": 0.19, "HSE06, relaxed": 0.13}, "barrier_eV": {"r²SCAN": 1.13, "HSE06": 1.1, "DD-PBE0": 1.1, "HISS": 1.12, "HSE06, relaxed": 1.11}, "barrier's_range_across_methods": {"eV": 0.03, "percent_of_their_mean": 3}, "zero-point_change_eV": -0.01, "rates": {"100 °C": {"prefactor_THz": 4.3, "log10_of_the_rate_per_second": {"r²SCAN": -2.7, "HSE06": -2.3, "DD-PBE0": -2.3, "HISS": -2.5, "HSE06, relaxed": -2.3}, "range_in_decades": 0.4, "H's_rate_over_D's": 1.4}, "250 °C": {"prefactor_THz": 3.8, "log10_of_the_rate_per_second": {"r²SCAN": 1.7, "HSE06": 2.0, "DD-PBE0": 1.9, "HISS": 1.8, "HSE06, relaxed": 1.9}, "range_in_decades": 0.3, "H's_rate_over_D's": 1.2}, "400 °C": {"prefactor_THz": 3.5, "log10_of_the_rate_per_second": {"r²SCAN": 4.1, "HSE06": 4.3, "DD-PBE0": 4.3, "HISS": 4.2, "HSE06, relaxed": 4.3}, "range_in_decades": 0.2, "H's_rate_over_D's": 1.2}}}, {"hop": "H moves among the metals", "saddles_on_the_way": 1, "H_moves_Å": [3.6], "film's_change": {"furthest_move": "O by 0.44 Å"}, "saddle": {"its_unstable_mode_moves_most": "H", "hydrogen": [{"nearest_O_Å": 2.196, "its_metals": "In at 2.03 Å (6 O), In at 2.18 Å (5 O)", "Bader_charge_e": -0.38}], "atoms_within_3.5_Å_of_the_moving_H_xyz": "H 0.00 0.00 0.00; In 0.80 0.35 1.83; In -1.45 1.61 0.18; O -1.57 -0.04 1.53; O 2.19 0.46 0.19; O -0.34 -2.33 -1.05; O 0.37 2.42 0.90; In -1.98 -1.85 0.30; O -0.84 1.88 -1.82; In 1.59 2.22 -0.91; O -2.89 -0.91 -1.56", "imaginary_wavenumber_cm⁻¹": 289}, "end": {"hydrogen_is": "H on metal", "hydrogen": [{"nearest_O_Å": 2.301, "its_metals": "In at 1.92 Å (5 O), In at 1.99 Å (5 O), In at 2.37 Å (5 O)", "Bader_charge_e": -0.43}]}, "end_over_the_start_eV": {"r²SCAN": 0.67, "HSE06": 0.68, "DD-PBE0": 0.69, "HISS": 0.79, "HSE06, relaxed": 0.68}, "barrier_eV": {"r²SCAN": 1.47, "HSE06": 1.54, "DD-PBE0": 1.55, "HISS": 1.76, "HSE06, relaxed": 1.51}, "barrier's_range_across_methods": {"eV": 0.29, "percent_of_their_mean": 19}, "zero-point_change_eV": -0.08, "rates": {"100 °C": {"prefactor_THz": 520.0, "log10_of_the_rate_per_second": {"HSE06": -6.1, "DD-PBE0": -6.2, "HISS": -9.0, "HSE06, relaxed": -5.7}, "range_in_decades": 3.3, "H's_rate_over_D's": 1.6}, "250 °C": {"prefactor_THz": 340.0, "log10_of_the_rate_per_second": {"HSE06": -0.3, "DD-PBE0": -0.4, "HISS": -2.4, "HSE06, relaxed": -0.1}, "range_in_decades": 2.4, "H's_rate_over_D's": 1.4}, "400 °C": {"prefactor_THz": 280.0, "log10_of_the_rate_per_second": {"HSE06": 2.9, "DD-PBE0": 2.9, "HISS": 1.3, "HSE06, relaxed": 3.1}, "range_in_decades": 1.8, "H's_rate_over_D's": 1.3}}, "notes": ["At the saddle, in r²SCAN, the highest filled level lies over the conduction edge or within 0.3 eV of it, so in a larger cell the band may take its electrons."]}]}], "note_on_the_runs": "A run of rough relaxations has up to four, with the time of all and the steps of the longest.", "run_times": ["rough r²SCAN relaxations of a search, in our DFT code, 10 runs (181 atoms): 100 to 653 s each on 8 vCPUs (AMD EPYC, Intel Xeon).", "rough r²SCAN bands, with their saddles and descents, in our DFT code, 49 runs (181 atoms): 256 to 1,922 s each on 8 vCPUs (AMD EPYC, Intel Xeon).", "r²SCAN saddle search and single point, in our DFT code, 6 runs (181 atoms): 271 to 1,360 s each on 8 vCPUs (AMD EPYC, AMD EPYC 9755, Intel Xeon).", "single points in HSE06, DD-PBE0, HISS, with the search for lower states, in our DFT code, 8 runs (181 atoms): 40 to 109 s each on one H100.", "HSE06 saddle search and single point, in our DFT code, 4 runs (181 atoms): 33 to 42 s each on one H100.", "r²SCAN relaxation and single point, in our DFT code, 5 runs (181 atoms): 194 to 940 s each on 8 vCPUs (AMD EPYC, Intel Xeon).", "HSE06 relaxation and single point, in our DFT code, 4 runs (181 atoms): 25 to 33 s each on one H100.", "the whole cell's rough r²SCAN force constants, by finite differences, in our DFT code, 5 runs (181 atoms): 15,590 to 24,201 s each on 4 vCPUs (AMD EPYC, Intel Xeon).", "single points in HSE06, DD-PBE0, HISS, with the search for lower states, in our DFT code, 2 runs (181 atoms): 862 to 1,788 s each on 16 vCPUs (AMD EPYC, Intel Xeon).", "HSE06 saddle search and single point, in our DFT code (181 atoms): 1,064 s on 16 vCPUs (Intel Xeon).", "HSE06 relaxation and single point, in our DFT code (181 atoms): 1,209 s on 16 vCPUs (Intel Xeon).", "a rough r²SCAN saddle and its descents, in our DFT code (181 atoms): 789 s on 4 vCPUs (Intel Xeon).", "the whole cell's rough r²SCAN force constants, by finite differences, in our DFT code, 3 runs (181 atoms): 217 to 244 s each on one H100.", "single points in r²SCAN, HSE06, DD-PBE0, HISS, with the search for lower states, in our DFT code, 2 runs (181 atoms): 66 to 70 s each on one H100."]}